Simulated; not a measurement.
{"formula": "AgGaO2", "space_group": "R-3m", "property": "self-trapping of a carrier as a small polaron", "of": {"carrier": "electron"}, "method": {"name": "r²SCAN supercell at one k-point, searched from several distortions in PBEsol, with the carrier's self-interaction avoided by taking its energy from an orbital of the distorted, neutral cell and its forces from a run with a twentieth of it", "program": "VASP 6.6.1, with our DFT code for the permittivities", "known_error": "In 34 cases in oxides and halides, of which only three were free holes, it agreed with measurement on whether a carrier traps itself."}, "notes": ["A starting distortion around a single atom was calculated for Ag and Ga, and for no other element.", "The remaining notes are on the crystal's structure and ground state.", "r²SCAN puts Cu's and Ag's filled d levels too high, so such a compound's gap is typically 0.8 to 1.5 eV too narrow, and can close."], "values": {"trapping_energy_eV": 0.0}, "structure": {"cell": {"a": 2.984, "c": 18.626}, "sites": [["Ag", "3a", 0, 0, 0], ["Ga", "3b", 0, 0, 0.5], ["O", "6c", 0, 0, 0.1128]], "relaxed_in": "r²SCAN", "starting_structure": "a calculated one from the Open Quantum Materials Database"}, "ground_state": {"method": "r²SCAN", "program": "our DFT code", "energy_above_hull_meV_per_atom": 0, "magnetic_order": "none"}, "notes_on_the_results": {"notes": ["The supercell has 72 atoms, and its images lie 9.7 Å apart. In that cell, at one mean-value k-point, away from Γ, VASP relaxed three starting distortions with PBEsol, in which none bound the electron, and then the likeliest of them with r²SCAN. In r²SCAN, at that k-point, the undistorted cell's lowest empty orbital is 42% on Ag, 36% on O and 22% on Ga, counting only what lies within spheres about the atoms, which would miss much of it if it is s-like.", "No self-trapped electron was found. From the likeliest starting structure it spread too far to count as localised in both functionals, even when the forces that it exerts on the atoms were artificially increased. So the trapping energy is given as 0. A large polaron, wider than the cell, isn't ruled out."]}, "run_times": {"this_property": ["Our DFT code, r²SCAN single point (4 atoms, 256 k-points): 5 s on 4 vCPUs (AMD EPYC).", "Our DFT code, r²SCAN DFPT Γ-point phonons, permittivity and Born charges with their ground state (4 atoms, 432 k-points, further k-points of its own for the field's response): 28 s on 4 vCPUs (AMD EPYC)."]}}